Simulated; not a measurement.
{"formula": "ZnBeSe2", "space_group": "Cm", "property": "Raman spectrum", "method": {"name": "harmonic modes at Γ, from force constants, Born charges and Raman tensors by perturbation theory in r²SCAN, with Placzek's formula for a powder's areas at 532 nm and 300 K, off resonance", "program": "The DFT code, with our own scripts for the modes, their symmetries and their areas", "known_error": "In our tests on 40 insulators, half of 110 measured Raman lines were met within 1.4%, and nine in ten within 7%; the line of largest area was the one that is measured strongest in 8 of 10 crystals (whose spectra we took from memory), and no efficiency was set against a measured one."}, "notes": ["Strongest means of largest area. Widths aren't calculated, and a narrow line may stand taller.", "Only a few kinds of bond are examined in naming a mode's motion, so it may also stretch others.", "Stability away from Γ wasn't calculated.", "The remaining notes are on the crystal's structure and ground state.", "The gap in r²SCAN is typically 20 to 30% too narrow, by our tests."], "caution": "Some of these results are doubtful; see the notes after them.", "values": {"lines_allowed_by_symmetry": 21, "strongest_line_cm-1": 185, "strongest_line_percent_of_area": 29, "strongest_line_efficiency_1e-9_per_cm_per_sr": 160, "total_efficiency_1e-9_per_cm_per_sr": 550, "lines": [{"frequency_cm-1": 65, "symmetry": "A″", "area_percent_of_strongest": "<1", "kinetic_energy_and_motion": "Zn 52%, Se 48%"}, {"frequency_cm-1": 73, "symmetry": "A′", "area_percent_of_strongest": 2, "kinetic_energy_and_motion": "Se 58%, Zn 39%"}, {"frequency_cm-1": 96, "symmetry": "A″", "area_percent_of_strongest": 71, "kinetic_energy_and_motion": "Se 68%, Zn 27%"}, {"frequency_cm-1": 112, "symmetry": "A″", "area_percent_of_strongest": 1, "kinetic_energy_and_motion": "Se 88%"}, {"frequency_cm-1": 114, "symmetry": "A′", "area_percent_of_strongest": 10, "kinetic_energy_and_motion": "Zn 51%, Se 47%"}, {"frequency_cm-1": 126, "symmetry": "A′", "area_percent_of_strongest": 31, "kinetic_energy_and_motion": "Se 65%, Zn 29%"}, {"frequency_cm-1": 178, "symmetry": "A′", "area_percent_of_strongest": 15, "kinetic_energy_and_motion": "Se 70%, Zn 29%"}, {"frequency_cm-1": 185, "symmetry": "A′", "area_percent_of_strongest": 100, "kinetic_energy_and_motion": "Se 86%"}, {"frequency_cm-1": 207, "symmetry": "A′", "area_percent_of_strongest": "<1", "kinetic_energy_and_motion": "Se 94%"}, {"frequency_cm-1": 215, "symmetry": "A′", "area_percent_of_strongest": 11, "kinetic_energy_and_motion": "Se 51%, Zn 49%"}, {"frequency_cm-1": 216, "symmetry": "A″", "area_percent_of_strongest": 4, "kinetic_energy_and_motion": "Se 56%, Zn 44%"}, {"frequency_cm-1": 218, "symmetry": "A″", "area_percent_of_strongest": 3, "kinetic_energy_and_motion": "Se 55%, Zn 45%"}, {"frequency_cm-1": 221, "symmetry": "A′", "area_percent_of_strongest": 6, "kinetic_energy_and_motion": "Se 56%, Zn 44%"}, {"frequency_cm-1": 226, "symmetry": "A′", "area_percent_of_strongest": 8, "kinetic_energy_and_motion": "Se 58%, Zn 42%"}, {"frequency_cm-1": 230, "symmetry": "A′", "area_percent_of_strongest": 4, "kinetic_energy_and_motion": "Se 61%, Zn 39%"}, {"frequency_cm-1": 409, "symmetry": "A″", "area_percent_of_strongest": 14, "kinetic_energy_and_motion": "Be 92%; stretches Be–Se"}, {"frequency_cm-1": 427, "symmetry": "A″", "area_percent_of_strongest": 21, "kinetic_energy_and_motion": "Be 91%; stretches Be–Se"}, {"frequency_cm-1": 456, "symmetry": "A′", "area_percent_of_strongest": 14, "kinetic_energy_and_motion": "Be 92%; stretches Be–Se"}, {"frequency_cm-1": 484, "symmetry": "A′", "area_percent_of_strongest": 8, "kinetic_energy_and_motion": "Be 95%; stretches Be–Se"}, {"frequency_cm-1": 495, "symmetry": "A′", "area_percent_of_strongest": 8, "kinetic_energy_and_motion": "Be 95%; stretches Be–Se"}, {"frequency_cm-1": 513, "symmetry": "A′", "area_percent_of_strongest": 12, "kinetic_energy_and_motion": "Be 98%; stretches Be–Se"}], "optical_modes_by_where_symmetry_allows_them": {"Raman and infrared": "14A′ + 7A″"}, "mean_electronic_permittivity": 5.99}, "structure": {"cell": {"a": 12.651, "b": 3.815, "c": 6.663, "beta": 99.62}, "sites": [["Zn", "2a", 0, 0, 0], ["Zn", "2a", 0.244, 0, 0.7361], ["Be", "2a", 0.4933, 0, 0.4861], ["Be", "2a", 0.7489, 0, 0.2486], ["Se", "2a", 0.1955, 0, 0.0757], ["Se", "2a", 0.4391, 0, 0.7872], ["Se", "2a", 0.6731, 0, 0.5305], ["Se", "2a", 0.9292, 0, 0.3205]], "relaxed_in": "r²SCAN", "starting_structure": "a calculated one from the Alexandria database"}, "ground_state": {"method": "r²SCAN", "program": "dft", "energy_above_hull_meV_per_atom": 19, "magnetic_order": "none"}, "notes_on_the_results": {"notes": ["The line at 96 cm⁻¹ is 71% as strong as the strongest, so the calculation's error could make them change places.", "In the vibration at 185 cm⁻¹, with the largest move of an atom taken as 0.1 Å, the first-order changes of length include +0.01 to +0.06 Å for Be–Se (2.23 to 2.28 Å long, and changing most at 2.24) and −0.11 to 0.00 Å for Zn–Se (2.42 to 2.45 Å long, and changing most at 2.44).", "For the three strongest lines, the sites with at least 15% of the kinetic energy are: Se2 (39%) and Se1 (24%) in the A′ line at 185 cm⁻¹; Se1 (33%), Se4 (22%) and Zn2 (19%) in the A″ line at 96 cm⁻¹; Se4 (31%), Se3 (27%) and Zn2 (15%) in the A′ line at 126 cm⁻¹. An element's sites are numbered in the structure's order.", "With a least direct gap of only 3.01 eV in r²SCAN, the Raman strengths are rough, and in our test a gap of 1.2 eV gave ZnO the wrong strongest line. They grow fast as a gap narrows, so any error in the gap shows in them, and a laser of 2.33 eV that is near the real gap, or above it, gives other strengths, by resonance.", "Polar modes are given at their transverse frequencies, with only the Raman area that is scattered within about 15 cm⁻¹ of those. Their longitudinal and oblique waves scatter at other frequencies, up to 532 cm⁻¹, and are left out of the lines, the total and the shares."]}, "run_times": {"this_property": ["r²SCAN DFPT Γ-point phonons, permittivity and Born charges with their ground state (8 atoms, 72 k-points, 270-point k-mesh for the density and further k-points of its own for the field's response): 67 s on 16 vCPUs (AMD EPYC).", "r²SCAN DFPT Raman tensors and χ⁽²⁾ with their ground state (8 atoms, 16 k-points, 432-point k-mesh for the density and further k-points of its own for the field's response): 3.4 min on 16 vCPUs (Intel Xeon).", "Together these used 71 vCPU-minutes."]}}